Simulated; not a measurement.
{"formula": "La3Co2Ge4", "space_group": "C2/m", "property": "magnetic moments under pressure", "method": {"name": "r²SCAN, from cells of slightly less and more volume with the shape and atoms relaxed, at 0 K", "program": "dft", "known_error": "In our tests of r²SCAN on three strongly magnetic metals, the net moment's fall with pressure was within 12% of the measured one in two of them, but three times too small in YFe₂, and in 29 crystals whose d ln m/d ln V was 1 or more, another meta-GGA found no magnetic order in half, and typically differed by a factor of two in the rest."}, "notes": ["The remaining notes are on the crystal's structure and ground state.", "r²SCAN puts the magnetic metals Cr, Fe and Co too low in energy beside many of their compounds, so one that has been made can seem unstable, most of all where that element is among its competing phases.", "r²SCAN can give a metal moments that are too large, or that the real one lacks, and can choose the wrong order."], "caution": "The crystal's structure or ground state is in some doubt; see the notes after the results.", "values": {"log_moment_slope_with_log_volume": 2.49, "hydrostatic_bulk_modulus_GPa": 73.6}, "structure": {"cell": {"a": 11.51, "b": 4.247, "c": 8.381, "beta": 108.71}, "sites": [["La", "2a", 0, 0, 0], ["La", "4i", 0.3855, 0, 0.3177], ["Co", "4i", 0.302, 0, 0.6392], ["Ge", "4i", 0.1169, 0, 0.3946], ["Ge", "4i", 0.2844, 0, 0.9208]], "relaxed_in": "r²SCAN", "starting_structure": "a calculated one from the Alexandria database"}, "ground_state": {"method": "r²SCAN", "program": "dft", "energy_above_hull_meV_per_atom": 34, "magnetic_order": "antiferromagnetic"}, "notes_on_the_results": {"notes": ["With 2% less and more volume (steps of 0.02 in ln V), and the shape and atoms relaxed, in the same magnetic order, the pressure changes by +1.54 and −1.40 GPa, which is a bulk modulus of 73.6 GPa. Each 1% of volume changes a by 0.33%, b by 0.32% and c by 0.38%, and the angles too.", "The integral of the spin density's size, which is 0.39 μB per atom, changes by −5.18% when squeezed and by +4.78% when stretched, so d ln m/d ln V is 2.49.", "The remaining notes are on the crystal's structure and ground state.", "A non-collinear magnetic order, of which none was calculated, is likely to be lower.", "In its magnetic order, a distortion strains the crystal by up to 0.3% and shifts atoms by up to 0.02 Å, which is averaged out in the structure that is given."]}, "run_times": {"this_property": ["r²SCAN relaxation in a fixed cell, 9 runs (18 atoms, 240 k-points, spin-polarised): from 1.7 min (2 steps) to 2.8 min (4 steps) on 16 vCPUs, summing to 22 min."]}}